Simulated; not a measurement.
{"formula": "HfW2O8", "space_group": "P2_13", "property": "large polarons", "method": {"name": "r²SCAN, by Fröhlich's model and Feynman's solution of it, from the band masses, the Born charges and the vibrations at Γ", "program": "dft", "known_error": "In our tests on six simple semiconductors and halides, the electrons' coupling lay within 20% of the value that follows from measurements in five (listed by Devreese, arXiv:cond-mat/0004497) and was half of it in CuCl (whose measured phonon we took from memory), and holes, edges of d or f bands and compounds of Pb, Bi or Po weren't tested."}, "notes": ["Spin–orbit coupling is left out. Where an edge is made of the levels of Hf or W, other than s levels, it can change that carrier's mass severalfold, and the other values change with the mass.", "Masses are in electron masses, at the polar phonons' energy from each band edge, and α is the Fröhlich coupling. The model leaves out short-range forces, which can trap a carrier whatever its α.", "Here k is in the reciprocal vectors of the cell that is given.", "The remaining notes are on the crystal's structure and ground state.", "In a wide-gap oxide of Ti, V, Nb, Ta, Mo or W, the gap in r²SCAN is typically 0 to 15% below the measured edge of absorption, by our tests."], "caution": "Some of these results are doubtful; see the notes after them.", "values": {"electron_frohlich_coupling": null, "electron_polaron_binding_meV": null, "electron_polaron_mass_m_e": null, "hole_frohlich_coupling": 7.54, "hole_polaron_binding_meV": null, "hole_polaron_mass_m_e": null, "mean_longitudinal_polar_phonon_meV": 54}, "structure": {"cell": {"a": 9.171}, "sites": [["Hf", "4a", 0.2515, 0.2515, 0.2515], ["W", "4a", 0.5912, 0.5912, 0.5912], ["W", "4a", 0.8509, 0.8509, 0.8509], ["O", "4a", 0.4834, 0.4834, 0.4834], ["O", "4a", 0.7418, 0.7418, 0.7418], ["O", "12b", 0.038, 0.8069, 0.8179], ["O", "12b", 0.0446, 0.3028, 0.1879]], "relaxed_in": "r²SCAN", "starting_structure": "a calculated one from the Materials Project"}, "ground_state": {"method": "r²SCAN", "program": "dft", "energy_above_hull_meV_per_atom": 40, "magnetic_order": "none"}, "notes_on_the_results": {"notes": ["ε∞ is 3.31 and ε₀ is 10.3, and 1/ε∞ − 1/ε₀, as a mean over directions, is 0.205. The longitudinal polar modes that screen most lie between 21 and 121 meV. One mean stands for them only roughly.", "Electrons, at a point near k = (0.45, 0, 0): the conductivity mass is 4.1, and α uses ⟨√m⟩² = 4.8, over 2 bands. Summed over the polar modes, α is 7.86, and with a mean phonon of 54 meV the length √(ħ/2mω) is 3.8 Å. The polaron is bound by 514 meV, and its mass is 130. With the band's anisotropy, the coupling adds to the polaron's mass, to first order, as α = 8.77 would in a round band. The bands' mixing, which is left out, would make the polaron heavier. By direction and band, the masses run from about 1.2 to 18 or more, so one mass stands for them only roughly. The polaron's binding and mass are unsure, since so strongly coupled a carrier may well trap itself and hop, which a large polaron's model doesn't describe. None of these numbers for the electrons counts as a value, since in some directions their band turns back short of the energy at which its mass is fitted, so that the fitted masses jump from one direction to the next.", "Holes, at R: the conductivity mass is 6.5, and α uses ⟨√m⟩² = 4.4, over 4 bands. Summed over the polar modes, α is 7.54, and with a mean phonon of 54 meV the length √(ħ/2mω) is 4.0 Å. The polaron is bound by 486 meV, and its mass is 140. The bands' mixing, which is left out, would make the polaron heavier. By direction and band, the masses run from about 2.5 to 10 or more, so one mass stands for them only roughly. The polaron's binding and mass count as no value, since so strongly coupled a carrier may well trap itself and hop, which a large polaron's model doesn't describe.", "Each band within 0.12 eV of an edge is calculated out to 0.4 Å⁻¹ from it, and interpolated smoothly between the calculated directions. The conductivity mass is from the carriers' mean squared speed in those bands, by Boltzmann's weights. Their kT is set to two fifths of the phonons' energy, so that a parabolic band's current would be carried at that energy.", "For the coupling and the range of masses, a band is taken as a parabola in each direction, which understates α and the polaron's mass where it flattens further out. Where it doesn't reach the phonons' energy, the parabola is fitted where it comes nearest to that, and is rough. In the coupling, a split-off band counts by its Boltzmann factor at 300 K, or is left out if it's over 0.04 eV away and flat in some direction. A polaron's mass is the conductivity mass times the factor that Feynman's whole solution gives for the ellipsoid that best fits its band."]}, "run_times": {"this_property": ["r²SCAN DFPT Γ-point phonons, permittivity and Born charges with their ground state (44 atoms, 3×3×3 k-mesh): 41 min on 16 vCPUs (AMD EPYC).", "r²SCAN single point with band energies, 2 runs (44 atoms, 3×3×3 k-mesh): 86 s (bands at 56 k-points) and 5.6 min (bands at 99 k-points) on 16 vCPUs (AMD EPYC).", "r²SCAN single point with band energies (44 atoms, 3×3×3 k-mesh, bands at 1 k-point): 24 s on 4 vCPUs (AMD EPYC).", "Together these used 13 vCPU-hours."]}}